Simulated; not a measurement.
{"formula": "Y5SiTe4", "space_group": "I4/m", "property": "orbital make-up of the electronic states", "method": {"name": "r²SCAN+rVV10, with Löwdin's projections of the states", "program": "our DFT code", "known_error": "In our tests on 61 crystals, our DFT code and VASP agreed within 0.05 eV on a centre and 1 point on a share nine times in ten, but another choice of orbitals often changes a share by 10 to 60% of itself, and typically moves a centre by 0.1 eV, or by 0.3 for an early metal's d and 0.7 for a metal's p."}, "notes": ["Our DFT code projects the states on free atoms' orbitals, made orthogonal by Löwdin's method, and our own script averages over energy, so counts and shares are approximate.", "A shell's centre is the mean energy of the middle 80% of its filled states, over all its element's atoms, and its marks are the means around their 10% and 90% points. Its count includes its share of the bonds, so a formally empty shell has one too.", "Energies are from the Fermi level, and states are counted down to −17 eV. A shell may have gaps between its marks, so its centre is a mean and needn't be a level. Weight in a distant band can pull a mark far out, and the centre too.", "Densities of states are of both spins, and are converged to about 5%, except beside narrow peaks and in dips. Those at the Fermi level are averaged over about 0.1 eV, so beside a steep edge they take in its tail.", "The rest of the states lies in shells that aren't named, such as most elements' outer s, or in no orbital, as between the atoms. Most metals' empty p shells aren't projected on, so their neighbours' counts and shares take in part of that weight.", "The d shell of Y is wide enough to take in part of the neighbours' states, so its weight in the filled states and at the Fermi level can be too high.", "These states are calculated without spin–orbit coupling, which would split Te 5p."], "structure": {"cell": {"a": 9.648, "c": 6.073}, "sites": [["Y", "2a", 0, 0, 0], ["Y", "8h", 0.2269, 0.4048, 0], ["Si", "2b", 0, 0, 0.5], ["Te", "8h", 0.0921, 0.6941, 0]], "relaxed_in": "r²SCAN+rVV10", "starting_structure": "a calculated one from the Alexandria database"}, "values": {"filled_shells": {"Y 4d": {"electrons_per_atom": 2.1, "centre_eV": null, "lower_mark_eV": null, "upper_mark_eV": -0.3}, "Si 3p": {"electrons_per_atom": 3.3, "centre_eV": -2.18, "lower_mark_eV": -3.6, "upper_mark_eV": -1.8}, "Te 5s": {"electrons_per_atom": 1.6, "centre_eV": -12.72, "lower_mark_eV": -13.1, "upper_mark_eV": -12.4}, "Te 5p": {"electrons_per_atom": 4.5, "centre_eV": -4.39, "lower_mark_eV": -5.6, "upper_mark_eV": -3.2}}, "states_at_the_fermi_level_per_eV_per_atom": 0.48, "mean_states_per_eV_per_atom_in_ranges_from_the_fermi_level": {"−1.5 to 0 eV": 0.2, "−0.3 to 0 eV": 0.4, "0 to 0.3 eV": 0.53, "0 to 1.5 eV": 0.67}, "shares_at_the_fermi_level_percent": {"Y 4d": 85, "Te 5p": 6, "Si 3p": 2, "the rest": 6}, "states_at_the_fermi_level_per_eV_per_atom_of_its_element": {"Y 4d": 0.81, "Si 3p": 0.083, "Te 5s": 0.005, "Te 5p": 0.076}}, "ground_state": {"method": "r²SCAN+rVV10", "program": "our DFT code", "energy_above_hull_meV_per_atom": 17, "magnetic_order": "none"}, "notes_on_the_results": {"notes": ["Part of Y 4d lies far down, among the s bands, which pull its lower mark down to −8.6 eV, and can pull its centre too, which comes out at −3.21 eV, so neither is given as a value.", "Within 1.5 eV of the Fermi level the density of states, per eV and atom and averaged over about 0.1 eV, is highest (1.13) at the upper end of that range. Within 1.5 eV of the Fermi level it is lowest (0.015) at −1.45 eV."]}, "run_times": {"this_property": ["Our DFT code, r²SCAN+rVV10 single point with density of states (10 atoms, 7×7×7 k-mesh, 13×13×13 k-mesh for the density of states): 45 s on 16 vCPUs (AMD EPYC)."]}}